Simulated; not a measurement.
{"film": "amorphous In–Ga–Zn oxide (In:Ga:Zn = 3:1:1)", "defect": "an added water molecule", "series": "Water molecules in amorphous In–Ga–Zn oxide (In:Ga:Zn = 3:1:1), from site to site", "method": "Plane-wave PAW DFT in our DFT code, at the one k-point (¼, ¼, ¼) and at the film's own fixed lattice. r²SCAN found the structures, with the middle of a smooth cutoff at 330 eV in the searches and then at 540 eV. HSE06, DD-PBE0 and HISS are single points at those structures, at 510 eV. DD-PBE0 has 1/ε∞ = 0.26 of exact exchange, by the film's calculated ε∞, and HISS is a double range-separated hybrid. An even number of electrons was relaxed without spin, and then tested for a lower magnetic state in r²SCAN, but not in the hybrids. \"HSE06, relaxed\" is no single point, but has each structure converged again in HSE06. At each charge DFT relaxed starting structures about the site. Where a first round of those gave a form of the wanted sort, with an even number of electrons, a learned potential proposed more. The lowest form of that sort was taken, which needn't be the lowest in the cell. Where hops were searched, it then settled, step by step, into any lower minimum that it reaches with its charge kept, either over less than 0.2 eV or, if that minimum is no hop away, by a way no higher than its lowest hop. The film wasn't annealed about it. Only the neutral molecule was searched, whole or split into two hydroxyls. For those, each H in turn was also tried on every O within 6 Å of the chosen one, so they needn't be neighbours. The first starts lay within about 3.5 Å of the chosen O, and were followed wherever they relaxed to. No dispersion correction was added, which would lower a molecule's energy in the film. Its turning and rattling are treated as harmonic vibrations, which is crude in a wide void. A formation energy counts from the free molecule at rest. The edges are from a 2×2×2 mesh through Γ. Electrons that spread over more than a quarter of the atoms are the band's, and give no value. Atoms' charges and spins, lengths and harmonic wavenumbers are r²SCAN's, the last with all but the defect's own atoms held. A free energy adds the ideal gases, those atoms' modes and an O₂'s spin states, less the chosen O's three modes for each O of the film that those atoms include or replace, and no other change in the film's vibrations or edges. To see whether the glass itself had relaxed, each of r²SCAN's forms was undone and relaxed, which can miss a gain. A form one hop away wasn't, and may include one. It's the end of a hop that was recorded, and others may end lower. In, Ga and Zn count as bonded to O, F or N within 2.65, 2.35 and 2.5 Å, and to Cl within 0.35 more. Two anions are bonded within 2.1 Å, or 2.3 with Cl. A metal's count of O leaves out an added O₂. Its bond to O is broken or made if it passes that length by 0.15 Å on both sides. Coordinates are in Å from the middle of the defect's anions, or from the O that has most of a lone hole, as are a form's distances to the chosen site and to other forms. The film's change leaves out any atom that is added or taken out, with its bonds.", "film's_making": "The film is modelled by 8 cubic, periodic and stoichiometric cells of 168 atoms, with no surface and no hydrogen of their own. A learned potential cooled each from a melt, at 10 K/ps from 1,900 to 700 K, at no pressure. r²SCAN relaxed the cells to zero pressure, though a cube keeps a shear stress of about 1 GPa, and aged them: it put a vacancy (neutral, and +2) or a proton at each O, or a hydride beside each metal atom, relaxed, undid that and relaxed again, and kept any form that was over 0.04 eV lower with no O–O or metal–metal bond. A wider search can still find lower ones. A sputtered or ALD film isn't made so, and its structure may differ.", "known_errors": "At 30 sites of ten such defects in three compositions, r²SCAN's search was repeated with up to twice the starts and other random shakes. Of their 55 forms, 51 kept their energy within 0.05 eV. The other four differed by 0.3 to 0.5 eV (20 to 35% of r²SCAN's mean gap), two each way, so a search can miss a lower form. In cells four times as large, relaxed again in r²SCAN at the lower cutoff and with no new search, 55 formation energies moved by 0.13 eV, and 39 levels by 0.12 (root mean squares; both about 9% of that gap). Those of charged added O, of two holes and of two trapped electrons moved by up to 0.5. At the same structures, 16 r²SCAN levels differed in VASP by 0.04 eV, and 47 formation energies by 0.08 (root mean squares; 3 and 6% of that gap).", "lab_check": "No energy or level of this defect in an amorphous film was compared with a measurement, so those and their trends with composition are unchecked. In crystals, the enthalpies of making Zn(OH)₂, GaOOH and In(OH)₃ from their metals' oxides and water vapour were compared with measured ones, at 298 K and with r²SCAN's harmonic modes. HSE06's were 20% off (0.14 eV for each H₂O; a root mean square), within our bar of 0.2 eV, DD-PBE0's 19%, HISS's 18% and r²SCAN's 6%. HSE06's changes between metals were off by 97% of the measured changes (0.2 eV), which misses our bar of 50%, mostly as it binds GaOOH's water too weakly. The other hybrids' were about as far off, and r²SCAN's by 25%.", "cell": {"atoms": "In42 Ga14 Zn14 O98", "side_Å": 12.97, "film's_density_g/cm³": 6.27}, "site": "cell 8, site 92, an O that was chosen beside its cell's widest void", "cell's_gap_eV": {"r²SCAN": 0.95, "HSE06": 2.0, "DD-PBE0": 2.79, "HISS": 2.9, "HSE06, relaxed": 2.06}, "charges": [{"charge": "0", "starting_structures": "167", "it_is": "two hydroxyls", "its_anions": [{"atom": "O", "its_metals_(and_how_many_O_each_has)": "In at 2.15 Å (6 O), In at 2.19 Å (6 O), In at 2.23 Å (5 O)", "Bader_charge_e": -1.29}, {"atom": "O", "its_metals_(and_how_many_O_each_has)": "Ga at 2.14 Å (5 O), In at 2.25 Å (6 O), In at 2.32 Å (6 O)", "Bader_charge_e": -1.28}], "hydrogen": [{"nearest_O_Å": 1.036, "next_O_Å": 1.45, "between_those_O_Å": 2.47, "nearest_O's_metals": "In at 2.15 Å (6 O), In at 2.19 Å (6 O), In at 2.23 Å (5 O)", "other_H_Å": 4.551, "Bader_charge_e": 0.62}, {"nearest_O_Å": 0.965, "next_O_Å": 2.68, "between_those_O_Å": 2.77, "nearest_O's_metals": "Ga at 2.14 Å (5 O), In at 2.25 Å (6 O), In at 2.32 Å (6 O)", "other_H_Å": 4.551, "Bader_charge_e": 0.58}], "from_the_chosen_site_Å": 1.73, "film's_change": {"furthest_move": "In by 1.02 Å", "move_over_0.5_Å": "1 In and 3 O", "bonds_broken": "2 In–O", "bonds_made": "2 In–O and 2 Zn–O"}, "its_own_atoms'_wavenumbers_cm⁻¹": [3756, 2356, 1335, 1261, 728, 595, 481, 444, 375, 366, 325, 263], "formation_energy_eV": {"r²SCAN": -1.34, "HSE06": -1.07, "DD-PBE0": -1.1, "HISS": -1.32, "HSE06, relaxed": -1.07}, "to_add_for_a_free_energy_eV": {"against": "0.01 bar of H₂O", "100 °C": 0.83}, "lowest_form_of_the_other_sort": {"it_is": "a whole molecule", "its_anions": [{"atom": "O", "its_metals_(and_how_many_O_each_has)": "Zn at 2.39 Å (5 O), In at 2.45 Å (6 O)", "Bader_charge_e": -1.29}], "hydrogen": [{"nearest_O_Å": 0.985, "next_O_Å": 1.8, "between_those_O_Å": 2.77, "nearest_O's_metals": "Zn at 2.39 Å (5 O), In at 2.45 Å (6 O)", "other_H_Å": 1.535, "Bader_charge_e": 0.6}, {"nearest_O_Å": 1.024, "next_O_Å": 1.47, "between_those_O_Å": 2.49, "nearest_O's_metals": "Zn at 2.39 Å (5 O), In at 2.45 Å (6 O)", "other_H_Å": 1.535, "Bader_charge_e": 0.64}], "from_the_chosen_site_Å": 2.27, "film's_change": {"furthest_move": "O by 0.21 Å"}, "atoms_within_3.5_Å_xyz": "O 0.00 0.00 0.00; H 0.94 -0.11 -0.26; H -0.43 0.03 -0.93; Zn -1.13 -1.92 0.87; In -0.28 1.18 2.13; O -1.03 -0.04 -2.26; O 1.66 0.29 2.14; O 2.75 -0.15 -0.30; O -1.64 -0.53 2.20; O 0.70 -2.71 0.43; In 2.29 -1.56 1.26; O -1.71 2.29 1.06; O 0.96 2.72 1.13; O 0.44 2.52 -1.75; In 2.69 1.71 0.55; Zn -0.59 3.21 -0.19; O -2.52 -2.13 -0.54; O 1.64 -1.61 -2.44; In -2.99 -0.24 -1.50; Ga -0.86 1.83 -2.83", "its_own_atoms'_wavenumbers_cm⁻¹": [3311, 2590, 1709, 1017, 869, 794, 377, 258, 218], "formation_energy_eV": {"r²SCAN": -0.58, "HSE06": -0.31, "DD-PBE0": -0.34, "HISS": -0.47, "HSE06, relaxed": -0.31}, "to_add_for_a_free_energy_eV": {"against": "0.01 bar of H₂O", "100 °C": 0.84}}}], "two_hydroxyls_over_the_whole_molecule_eV": {"r²SCAN": -0.77, "HSE06": -0.75, "DD-PBE0": -0.77, "HISS": -0.85, "HSE06, relaxed": -0.76}, "note_on_the_runs": "A run of rough relaxations has up to four, with the time of all and the steps of the longest.", "run_times": ["rough r²SCAN relaxations of a search, in our DFT code, 45 runs (168 to 171 atoms): 88 to 2,010 s each on 4 vCPUs (AMD EPYC, Intel Xeon).", "relaxations with a learned potential, and not DFT (171 atoms): 6 s on one shared H100.", "r²SCAN relaxation and single point, in our DFT code, 3 runs (168 to 171 atoms): 261 to 393 s each on 8 vCPUs (AMD EPYC, Intel Xeon).", "single points in HSE06, DD-PBE0, HISS, with the search for lower states, in our DFT code, 2 runs (171 atoms): 44 to 73 s each on one H100.", "HSE06 relaxation and single point, in our DFT code, 2 runs (171 atoms): 25 to 31 s each on one H100.", "r²SCAN force constants by finite differences, in our DFT code, 3 runs (168 to 171 atoms): 247 to 1,094 s each on 8 vCPUs (AMD EPYC).", "the molecule H₂O in each method, with its modes, in our DFT code (3 atoms): 463 s on 8 vCPUs (Intel Xeon).", "rough r²SCAN relaxations of a search, in our DFT code (168 atoms): 62 s on 8 vCPUs (AMD EPYC).", "single points in HSE06, DD-PBE0, HISS, with the search for lower states, in our DFT code (168 atoms): 39 s on one H200.", "HSE06 relaxation and single point, in our DFT code (168 atoms): 23 s on one H200.", "single points in r²SCAN, HSE06, DD-PBE0, HISS, with the search for lower states, in our DFT code (168 atoms): 119 s on one H200.", "single points in HSE06, with the search for lower states, in our DFT code (168 atoms): 42 s on one H200."]}